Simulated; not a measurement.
{"formula": "GdPdHg", "space_group": "P-62m", "property": "electric field gradients and quadrupole couplings", "method": {"name": "r²SCAN", "program": "our DFT code", "known_error": "These runs use our DFT code's usual PAW data, as the ground state did."}, "notes": ["The gradients are for atoms at rest. Vzz is the tensor's principal value of largest size. A coupling is the size of eQVzz/h, for the isotope's tabulated quadrupole moment Q (Stone, IAEA, INDC(NDS)-0833, 2021). A site's number counts its element's sites in the structure's order.", "Spin–orbit coupling is left out, which can move the gradients at and beside Gd and Hg. In our tests it moved some heavy elements' by next to nothing, and Bi's in Bi₂Se₃ by over half.", "The gradient at Gd is less sure than the known error says: in our tests on three metals, Gd's was 0.4 to 1.6 times the measured one.", "We haven't compared a gradient at Hg with measurement, so the known error doesn't cover it.", "The gradients are those of the magnetic state, whose order, uneven filling of the orbitals or slight distortion can give a site a gradient or an asymmetry that the structure's symmetry forbids. Where it makes a site's atoms differ, the largest is given. An NQR line leaves out the hyperfine field of that order, which would split it.", "The remaining notes are on the crystal's structure and ground state.", "r²SCAN can choose the wrong magnetic order in a metal."], "caution": "Some of these results are doubtful; see the notes after them.", "values": {"sites": {"Gd": {"Vzz_1e21_V_per_m2": -2.21, "asymmetry": 0.35, "isotope": "155Gd", "quadrupole_coupling_size_MHz": 67.8, "highest_NQR_line_MHz": 34.6}, "Pd1": {"Vzz_1e21_V_per_m2": -1.2, "asymmetry": 0.0, "isotope": "105Pd", "quadrupole_coupling_size_MHz": 19.2, "highest_NQR_line_MHz": 5.75}, "Pd2": {"Vzz_1e21_V_per_m2": 10.5, "asymmetry": 0.0, "isotope": "105Pd", "quadrupole_coupling_size_MHz": 168, "highest_NQR_line_MHz": 50.5}, "Hg": {"Vzz_1e21_V_per_m2": 6.83, "asymmetry": 0.43, "Vzz_axis": "along c", "isotope": "201Hg", "quadrupole_coupling_size_MHz": 63.9, "highest_NQR_line_MHz": 32.9}}}, "structure": {"cell": {"a": 7.707, "c": 3.82}, "sites": [["Gd", "3f", 0.3971, 0, 0], ["Pd", "1a", 0, 0, 0], ["Pd", "2d", "1/3", "2/3", 0.5], ["Hg", "3g", 0.732, 0, 0.5]], "relaxed_in": "r²SCAN", "starting_structure": "a calculated one from the Open Quantum Materials Database"}, "ground_state": {"method": "r²SCAN", "program": "our DFT code", "energy_above_hull_meV_per_atom": 0, "magnetic_order": "ferromagnetic"}, "notes_on_the_results": {"notes": ["The gradient at Pd1 and Pd2 is what is left of large parts that cancel. In our repeats of gradients over 0.3 × 10²¹ V/m² that passed our other checks, our DFT code's and VASP's sizes differed by over a quarter at 3 of 36 sites of Pd.", "At Gd, Pd1 and Pd2, a coarser mesh of k-points may change the gradient by up to a quarter, or by 0.04 × 10²¹ V/m² where it is small."]}, "run_times": {"this_property": ["Our DFT code, r²SCAN single point with electric field gradients (9 atoms, 2,541 k-points, spin-polarised): 1.8 min on 16 vCPUs (Intel Xeon).", "Our DFT code, r²SCAN single point with electric field gradients on a coarser k-mesh as a check (9 atoms, 1,377 k-points, spin-polarised): 6.2 min on 4 vCPUs (Intel Xeon).", "Together these used 53 vCPU-minutes."]}}